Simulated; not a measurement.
{"formula": "Na5GdMo4O16", "space_group": "I4_1/a", "property": "refractive index and optical absorption", "method": {"name": "r²SCAN by independent particles, moved to HSE06's gap, without excitons, local fields, phonons or spin–orbit coupling", "program": "dft", "known_error": "We have no test on magnets, and in our tests on 54 other crystals with direct gaps over 1.2 eV, it missed the refractive index measured below the gap by 3% on average."}, "notes": ["In a magnet one shift for all transitions is crude, and those within an ion's own shell, which colour many such crystals, are missing. r²SCAN misplaces the f levels of Gd, so the transitions from or to them are unreliable.", "The onsets share the error of HSE06's gap. In our tests on 35 oxides of early transition metals to which it gave over 4 eV, HSE06's gap was always wider than the measured one, mostly an edge of absorption, by 1.0 eV on average.", "The remaining notes are on the crystal's structure and ground state.", "In a wide-gap oxide of Ti, V, Nb, Ta, Mo or W, the gap in r²SCAN is typically 0 to 15% below the measured edge of absorption, by our tests.", "r²SCAN can choose the wrong magnetic order, or give one to a crystal that really has none."], "caution": "The crystal's structure or ground state is in some doubt; see the notes after the results.", "structure": {"origin_choice": 2, "cell": {"a": 11.432, "c": 11.368}, "sites": [["Na", "4a", 0, 0.25, 0.125], ["Na", "16f", 0.1215, 0.0459, 0.843], ["Gd", "4b", 0, 0.25, 0.625], ["Mo", "16f", 0.0943, 0.0686, 0.3611], ["O", "16f", 0.0297, 0.3983, 0.2746], ["O", "16f", 0.061, 0.3636, 0.7913], ["O", "16f", 0.0838, 0.4313, 0.562], ["O", "16f", 0.1803, 0.4656, 0.9822]], "relaxed_in": "r²SCAN", "starting_structure": "a calculated one from the Materials Project"}, "values": {"refractive_index_at_long_wavelengths": 1.9, "electronic_permittivity": 3.62, "refractive_index_at_589_nm": 1.95, "refractive_index_at_589_nm_by_polarisation": {"across c": 1.94, "along c": 1.95}, "birefringence_at_long_wavelengths": 0.003, "birefringence_at_589_nm": 0.004, "abbe_number": 30, "onset_of_direct_absorption_at_1_per_μm_eV": 5.51, "onset_above_band_gap_eV": 0.1, "onset_of_direct_absorption_at_10_per_μm_eV": 5.61, "direct_absorption_at_589_nm_per_μm": 0, "efficiency_of_an_ideal_solar_cell_0.5_μm_thick_by_direct_absorption_percent": 0.0}, "ground_state": {"method": "r²SCAN", "program": "dft", "energy_above_hull_meV_per_atom": 0, "magnetic_order": "ferromagnetic", "kind_of_order_is_decided_in_this_method": false}, "notes_on_the_results": {"notes": ["Every transition is moved up by 1.09 eV, which makes the least direct gap 5.41 eV, as in HSE06. That is also its band gap.", "The transition across r²SCAN's least direct gap, at Γ, is forbidden or nearly so: its Kane energy 2|p|²/m is under 0.01 eV. The first transition at that point whose mean Kane energy is 1 eV or more lies 0.26 eV higher.", "The polarisations' onsets lie close together: their spread, from where one reaches 1 per μm to where all do, is 0.04 eV.", "Up to 12 eV, the mean ε₂, smoothed by 0.1 eV, has peaks of 7.3 at 6.2 eV and 5.9 at 9.3 eV.", "The remaining notes are on the crystal's structure and ground state.", "The magnetic order is undecided, since the lowest states are too close to rank with confidence."]}, "run_times": {"this_property": ["HSE06 single point with band energies (52 atoms, 2×2×2 k-mesh, bands at 1 k-point, spin-polarised): 43 s on 32 vCPUs (AMD EPYC).", "r²SCAN single point with independent-particle optics (52 atoms, 4×4×4 k-mesh, 443 bands, k·p interpolation between the k-points, spin-polarised): 2.7 min on 16 vCPUs (AMD EPYC).", "r²SCAN single point with independent-particle optics (52 atoms, 4×4×4 k-mesh, 1 k-point for the optics, 154 empty bands, spin-polarised): 2.7 min on 16 vCPUs (AMD EPYC).", "Together these used 1.8 vCPU-hours."]}}